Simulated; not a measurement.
{"material": "amorphous Sb₂₈Te₇₂", "family": "selector and phase-change alloys", "design": {"base": "Te", "second": "Sb", "second_percent": 28, "third": null, "third_percent": 0, "fourth": null, "fourth_percent": 0}, "nominal_atomic_percent": {"Sb": 28.0, "Te": 72.0}, "method": "One cell of this glass, which learned potentials quenched from the melt and DFT then relaxed. One cell's values scatter about the glass's. The melts were cooled under a load, which was chosen to bring six trial glasses near their measured densities. So fast a quench leaves more disorder than a real glass has, and the composition may really crystallise or unmix. The cells were relaxed in r²SCAN+rVV10 at one k-point, without spin, first by VASP and then more tightly by our DFT code, which moved this cell's atoms by up to 1.40 Å. The density, the neighbours, the spectrum and HSE06's levels are our DFT code's, of the cells as it left them. The moduli, the formation energy and any dielectric constant are VASP's, of the cells as VASP had left them. A cell counts as relaxed if no force is over 0.15 eV/Å. A learned potential proposes how the ions follow a strain or a field, and directions in which it slides are pinned. That can leave one cell's modulus a fifth too high. The moduli are Voigt's averages, an upper bound. Neighbours are counted within 0.4 Å of the sum of their covalent radii but not across four-membered rings, and their means are over the atoms. The mean bond length averages each kind of bond's median. The formation energy is from the elements' crystals and molecules, whose runs had their own cutoff and k-meshes, with no correction. The electrons' responses are plain r²SCAN's. The spectrum is our DFT code's, of independent electrons on a 2×2×2 mesh, with the empty bands raised by HSE06's shift. Tauc's line is fitted where α is 100,000 to 400,000 per cm. The index is at 1550 nm, from that spectrum alone. The index leaves out the defects' absorption, below the Tauc gap or under 0.25 eV in r²SCAN. A nearly gapless cell's index can be a fifth from the others'. The gap between a cell's HSE06 levels is left out where its gap at Γ in r²SCAN+rVV10 is under 0.25 eV, as such a cell may have a lower state with spin.", "check_against_measurements": {"summary": "Against measurements on chalcogenide films and glasses, this method's mean error, and its root-mean-square error in a change, were: density 3% low and 4% (32 cases, and 1 with no value); Young's modulus 14% low and 20% (32 cases); index 7% high and 11% (18 cases); dielectric constant κ 4% high and 24% (8 cases, and 2 with no value); Tauc gap 22% low and 29% (27 cases). Over amorphous materials of all sorts, they were 1% high and 2% for 50 bond lengths, and 1% high and 13% for 53 coordination numbers. Between like materials the Tauc gap did no better than predicting no change. There were too few cases to judge dielectric constant κ. No formation energy or thermal conductivity was compared. The check didn't have our DFT code's relaxation, spectra and levels, so the errors with those are untested.", "properties": {"density": {"bar": "met", "least_change_taken_as_resolved": "10%"}, "Young's modulus": {"bar": "missed, with an error in a change of 20%, against a bar of 13% and 44% for predicting no change", "least_change_taken_as_resolved": "22%"}, "refractive index": {"bar": "missed, with an error in a change of 11%, against a bar of 3.5% and 22% for predicting no change", "least_change_taken_as_resolved": "13%"}, "mean bond length": {"bar": "missed, with an error in a change of 2.7% among films, against a bar of 2% and 22% for predicting no change", "least_change_taken_as_resolved": "4%"}, "mean coordination number": {"bar": "missed, with an error in a change of 13% (15% among films), against a bar of 10% and 69% for predicting no change", "least_change_taken_as_resolved": "17%"}}, "failed": {"Tauc gap, between like materials": "an error in a change of 29%, against a bar of 9% and 24% for predicting no change"}}, "atoms_in_the_cell": {"Sb": 28, "Te": 72}, "density_g_per_cm3": 5.836, "youngs_modulus_gpa": null, "mean_coordination": 2.54, "mean_bond_length_angstrom": 2.876, "formation_energy_ev_per_atom": 0.039, "refractive_index": null, "tauc_gap_ev": 0.574, "bulk_modulus_gpa": null, "shear_modulus_gpa": null, "hse06_gap_between_levels_at_gamma_ev": null, "failures": ["It gave no response to a field. As VASP had left it, its gap in r²SCAN is under 0.25 eV, which is too narrow for a finite field."], "structure_from_the_learned_potential": {"cubic_cell_side_angstrom": 15.057, "positions_angstrom": {"Sb": [[10.231, 1.508, 8.215], [13.079, 13.506, 0.017], [3.138, 14.307, 3.229], [4.13, 8.269, 13.318], [3.727, 11.046, 7.566], [13.705, 5.516, 8.488], [9.84, 8.006, 4.346], [12.707, 9.332, 7.785], [5.138, 14.837, 12.845], [10.196, 10.972, 13.273], [10.473, 12.242, 4.137], [14.778, 0.86, 4.573], [10.567, 4.597, 1.344], [7.008, 3.99, 11.102], [0.243, 8.591, 14.024], [12.22, 9.59, 1.382], [3.254, 1.954, 0.421], [1.244, 8.666, 10.191], [7.291, 1.147, 1.608], [9.319, 3.963, 5.436], [2.152, 3.5, 6.793], [7.062, 12.632, 10.552], [14.675, 3.128, 0.901], [8.016, 7.175, 13.584], [6.402, 6.537, 2.535], [7.781, 10.285, 1.257], [11.797, 1.347, 12.224], [10.231, 7.409, 10.575]], "Te": [[13.309, 8.053, 10.267], [11.808, 8.697, 13.601], [2.166, 0.83, 10.833], [9.146, 4.355, 13.728], [14.005, 13.129, 4.699], [13.276, 1.523, 9.77], [1.307, 6.542, 12.234], [4.773, 7.056, 8.061], [3.675, 5.858, 3.401], [1.762, 14.598, 6.123], [2.594, 13.34, 9.941], [0.548, 0.318, 1.961], [12.277, 10.021, 4.433], [14.558, 11.255, 0.881], [11.455, 5.362, 4.161], [7.996, 3.693, 2.584], [10.384, 4.343, 8.224], [0.632, 14.124, 13.716], [3.709, 13.325, 0.5], [9.405, 7.728, 1.507], [14.502, 3.884, 10.885], [6.123, 0.209, 10.192], [6.324, 13.027, 1.525], [2.115, 4.552, 0.468], [3.052, 11.224, 4.298], [6.426, 9.954, 13.431], [14.333, 12.766, 9.072], [9.612, 10.165, 10.619], [7.583, 13.606, 13.61], [4.263, 9.256, 9.824], [1.372, 7.94, 5.976], [4.274, 1.883, 3.038], [13.928, 7.198, 2.058], [1.514, 5.851, 8.404], [9.798, 13.591, 9.4], [7.998, 9.822, 7.612], [0.87, 9.649, 3.718], [0.895, 10.642, 12.179], [4.207, 4.272, 11.562], [0.068, 1.793, 13.451], [5.705, 13.299, 4.318], [4.345, 12.057, 11.768], [8.146, 10.616, 4.131], [13.646, 7.256, 6.033], [7.272, 6.841, 10.775], [4.184, 0.782, 6.631], [6.349, 12.294, 7.711], [6.683, 3.969, 8.275], [12.174, 12.869, 12.483], [10.154, 11.667, 7.275], [11.599, 1.92, 1.421], [5.414, 9.181, 2.361], [0.391, 10.613, 7.666], [10.49, 12.245, 1.23], [4.576, 4.725, 5.775], [4.469, 8.91, 5.855], [0.362, 4.177, 4.565], [2.62, 8.756, 0.574], [13.178, 5.607, 14.914], [9.253, 1.155, 11.037], [9.588, 0.661, 14.878], [5.528, 6.034, 14.4], [12.644, 13.729, 7.048], [11.71, 4.255, 12.3], [10.109, 7.66, 7.679], [7.44, 6.584, 5.253], [10.977, 1.453, 5.125], [13.828, 3.204, 6.657], [7.525, 1.518, 6.994], [3.914, 2.561, 9.257], [8.661, 15.008, 4.577], [5.92, 2.322, 14.369]]}}, "structure_relaxed_by_dft": {"cubic_cell_side_angstrom": 15.304, "positions_angstrom": {"Sb": [[10.457, 1.649, 8.56], [13.361, 13.664, 0.0], [2.743, 13.696, 3.441], [4.006, 8.318, 13.573], [4.236, 11.322, 7.775], [13.807, 5.567, 8.309], [10.093, 7.762, 4.431], [13.257, 9.576, 7.809], [5.087, 0.019, 12.998], [10.261, 11.427, 13.492], [10.39, 12.255, 4.406], [15.123, 1.011, 4.5], [10.711, 4.369, 1.133], [7.232, 4.181, 10.972], [0.233, 8.838, 14.243], [12.645, 9.813, 1.396], [3.284, 1.941, 0.675], [1.42, 9.082, 10.459], [7.243, 0.969, 1.367], [9.617, 3.868, 5.636], [2.067, 3.78, 6.827], [7.193, 13.108, 10.685], [14.619, 3.073, 0.953], [8.002, 7.134, 13.787], [6.814, 6.072, 2.523], [7.486, 10.036, 1.353], [12.112, 1.509, 12.67], [10.68, 7.914, 10.873]], "Te": [[13.706, 8.32, 10.334], [11.108, 8.662, 13.624], [2.112, 1.054, 11.037], [9.277, 4.167, 13.886], [14.179, 13.588, 4.705], [13.362, 1.495, 9.986], [1.532, 6.912, 12.439], [4.859, 7.314, 8.779], [3.06, 5.382, 3.072], [1.655, 14.959, 6.282], [2.562, 13.792, 10.15], [0.75, 0.42, 1.92], [12.388, 10.182, 4.184], [14.951, 11.473, 0.921], [11.693, 5.323, 4.237], [8.514, 3.109, 2.637], [10.453, 4.491, 8.313], [0.405, 14.586, 13.786], [4.055, 13.337, 0.87], [9.184, 7.237, 1.472], [14.443, 3.955, 10.698], [6.101, 0.392, 10.337], [6.474, 12.66, 2.024], [2.071, 4.456, 0.335], [3.908, 11.264, 4.471], [6.734, 9.866, 13.884], [14.592, 13.077, 9.145], [9.435, 10.344, 10.443], [7.305, 13.705, 13.85], [4.531, 9.7, 10.299], [1.659, 8.136, 6.258], [4.171, 2.77, 3.274], [14.118, 7.106, 2.224], [1.351, 5.976, 8.52], [9.994, 14.144, 10.171], [8.626, 10.08, 7.553], [1.485, 10.027, 4.012], [1.001, 10.946, 12.518], [4.494, 4.44, 11.754], [15.19, 2.012, 13.634], [5.11, 15.151, 4.174], [4.357, 12.478, 11.882], [8.175, 10.52, 4.598], [14.233, 7.643, 5.896], [7.64, 6.977, 10.922], [4.247, 0.585, 6.738], [6.772, 12.606, 7.768], [6.493, 4.21, 8.226], [12.581, 12.891, 12.745], [10.75, 12.13, 7.243], [11.934, 1.757, 0.884], [5.391, 8.552, 2.491], [0.592, 10.968, 7.856], [10.696, 12.033, 0.948], [4.321, 5.174, 5.77], [4.926, 8.911, 6.461], [0.418, 4.413, 4.583], [2.51, 8.79, 0.643], [13.359, 5.696, 15.25], [9.462, 1.316, 11.327], [9.275, 0.128, 14.915], [5.373, 5.962, 14.399], [12.966, 14.204, 7.111], [11.828, 4.349, 12.422], [10.605, 7.887, 7.38], [7.695, 6.338, 5.29], [11.196, 1.337, 5.318], [14.005, 3.238, 6.658], [7.656, 1.668, 7.221], [3.829, 2.75, 9.498], [8.823, 15.254, 5.04], [5.968, 2.435, 14.547]]}}, "structure_as_vasp_had_left_it": {"cubic_cell_side_angstrom": 15.271, "positions_angstrom": {"Sb": [[10.327, 1.631, 8.389], [13.246, 13.638, 15.138], [2.98, 14.507, 3.36], [4.081, 8.331, 13.469], [4.074, 11.405, 7.846], [13.766, 5.536, 8.343], [9.898, 7.903, 4.308], [13.252, 9.448, 7.835], [5.229, 15.146, 13.234], [10.184, 11.37, 13.356], [10.398, 12.337, 4.366], [14.908, 0.944, 4.454], [10.755, 4.532, 1.21], [7.291, 3.999, 11.144], [0.235, 8.839, 14.132], [12.467, 9.697, 1.273], [3.206, 1.969, 0.494], [1.497, 8.955, 10.38], [7.205, 1.009, 1.831], [9.435, 3.939, 5.476], [2.081, 3.72, 6.934], [7.243, 13.061, 10.737], [14.679, 3.199, 0.999], [8.058, 7.167, 13.756], [6.448, 6.314, 2.481], [7.588, 10.131, 1.411], [12.086, 1.397, 12.551], [10.658, 7.712, 10.609]], "Te": [[13.725, 8.167, 10.348], [11.121, 8.637, 13.395], [2.125, 1.044, 10.967], [9.261, 4.196, 13.925], [14.164, 13.434, 4.687], [13.349, 1.415, 9.957], [1.655, 6.854, 12.415], [4.832, 7.328, 8.342], [3.547, 5.296, 3.208], [1.731, 15.1, 6.193], [2.712, 13.724, 10.208], [0.504, 0.254, 1.886], [12.269, 10.069, 4.058], [14.761, 11.39, 0.779], [11.545, 5.44, 4.182], [8.31, 3.483, 2.602], [10.46, 4.478, 8.238], [0.376, 14.588, 13.702], [4.005, 13.616, 0.733], [9.221, 7.599, 1.472], [14.455, 3.863, 10.695], [6.193, 0.412, 10.517], [6.335, 12.954, 2.061], [2.196, 4.603, 0.497], [3.207, 11.494, 4.543], [6.841, 9.887, 13.844], [14.796, 12.939, 9.103], [9.375, 10.171, 10.401], [7.605, 13.794, 14.064], [4.545, 9.554, 10.121], [1.547, 8.029, 6.041], [4.042, 2.024, 3.196], [14.219, 7.235, 2.018], [1.365, 5.974, 8.516], [10.019, 14.071, 9.802], [8.616, 9.96, 7.595], [1.27, 9.701, 3.686], [0.991, 10.922, 12.343], [4.549, 4.307, 11.865], [0.028, 2.093, 13.676], [5.474, 13.989, 4.9], [4.533, 12.385, 11.923], [8.124, 10.669, 4.514], [14.066, 7.494, 5.884], [7.645, 6.821, 10.919], [4.385, 0.714, 6.691], [6.753, 12.49, 7.964], [6.598, 4.219, 8.355], [12.469, 12.917, 12.558], [10.805, 12.005, 7.221], [11.943, 1.947, 1.322], [5.277, 8.878, 2.471], [0.657, 10.761, 7.686], [10.571, 12.026, 0.857], [4.459, 4.976, 5.943], [4.687, 9.264, 6.121], [0.394, 4.236, 4.643], [2.54, 8.879, 0.553], [13.351, 5.657, 15.124], [9.481, 1.082, 11.376], [9.336, 0.412, 0.022], [5.397, 5.992, 14.42], [13.05, 14.027, 7.141], [11.777, 4.279, 12.414], [10.555, 7.786, 7.445], [7.471, 6.45, 5.224], [11.034, 1.349, 5.354], [13.857, 3.253, 6.558], [7.522, 1.738, 7.254], [3.89, 2.725, 9.513], [8.696, 15.119, 4.906], [5.964, 2.352, 14.795]]}}, "notes_on_the_results": {"why_null": "Values of hse06_gap_between_levels_at_gamma_ev and refractive_index that aren't known to be sound are left out. Values of youngs_modulus_gpa, bulk_modulus_gpa and shear_modulus_gpa that aren't known to be sound are left out."}, "run_times": ["melt and quench on a learned NEP in LAMMPS, and an anneal on PET-MAD-S 1.6, 6 runs (100 atoms): 712 to 1,167 s each on 4 vCPUs (AMD EPYC, Intel Xeon).", "r²SCAN+rVV10 relaxation in our DFT code, 5 runs (100 atoms): 83 to 278 s each on 8 vCPUs (AMD EPYC, Intel Xeon).", "r²SCAN optical spectrum and HSE06 levels in our DFT code, 5 runs (100 atoms): 151 to 214 s each on 16 vCPUs (AMD EPYC, Intel Xeon)."]}